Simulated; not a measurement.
{"formula": "C14H17N5", "space_group": "P-1", "property": "spin–orbit splittings at the band edges", "method": {"name": "r²SCAN with spin–orbit coupling", "program": "dft", "known_error": "In our tests on 11 semiconductors with no atom heavier than tellurium, r²SCAN's split-off energies were typically 5% under the measured ones (in Carrier and Wei, arXiv:cond-mat/0403409), while its gaps are usually too narrow, and its spin splittings have had only one test against measurement (Sakano et al., arXiv:1205.3005)."}, "notes": ["The bands, and so the gap, were made self-consistent with spin–orbit coupling, with no atom moved.", "The crystal has an inversion, which with time reversal keeps every level twofold, so no band's spins are split.", "Coordinates of k are in the reciprocal axes of the conventional cell.", "The remaining notes are on the crystal's structure and ground state.", "In a crystal of molecules, the gap in r²SCAN+rVV10 was typically 35 to 45% narrower than by G₀W₀ in our tests."], "values": {"r²SCAN_gap_without_the_coupling_eV": 2.95, "r²SCAN_gap_with_the_coupling_eV": 2.95, "valence_top_at": "zone-boundary point k = (0.5, −0.5, 0)", "conduction_bottom_at": "zone-boundary point k = (0.5, −0.5, 0)", "valence_spin_splitting_meV": 0, "valence_spin_splitting_coefficient_α_eV_Å": 0, "conduction_spin_splitting_meV": 0, "conduction_spin_splitting_coefficient_α_eV_Å": 0}, "structure": {"cell": {"a": 5.291, "b": 9.036, "c": 13.344, "alpha": 97.91, "beta": 102.33, "gamma": 95.69}, "sites": [["C", "2i", 0.0092, 0.2694, 0.2114], ["C", "2i", 0.0528, 0.2188, 0.0287], ["C", "2i", 0.1319, 0.7381, 0.9021], ["C", "2i", 0.1685, 0.5742, 0.6568], ["C", "2i", 0.2269, 0.5881, 0.9199], ["C", "2i", 0.3149, 0.8079, 0.2964], ["C", "2i", 0.3112, 0.0655, 0.7974], ["C", "2i", 0.3338, 0.8138, 0.6923], ["C", "2i", 0.3713, 0.1897, 0.4254], ["C", "2i", 0.3933, 0.2184, 0.8196], ["C", "2i", 0.3973, 0.9646, 0.3229], ["C", "2i", 0.4103, 0.9714, 0.7262], ["C", "2i", 0.4192, 0.7186, 0.2277], ["C", "2i", 0.4394, 0.734, 0.6184], ["H", "2i", 0.047, 0.7955, 0.0534], ["H", "2i", 0.0565, 0.8562, 0.5047], ["H", "2i", 0.0466, 0.4717, 0.6588], ["H", "2i", 0.099, 0.1676, 0.2229], ["H", "2i", 0.0618, 0.498, 0.902], ["H", "2i", 0.1299, 0.1141, 0.0439], ["H", "2i", 0.1672, 0.3638, 0.2338], ["H", "2i", 0.1813, 0.1354, 0.5924], ["H", "2i", 0.1635, 0.0192, 0.8335], ["H", "2i", 0.1718, 0.7611, 0.3348], ["H", "2i", 0.2192, 0.3073, 0.0427], ["H", "2i", 0.3013, 0.8259, 0.9202], ["H", "2i", 0.3084, 0.2891, 0.8722], ["H", "2i", 0.3287, 0.5933, 1.0008], ["H", "2i", 0.3332, 0.3835, 0.5199], ["H", "2i", 0.3584, 0.5977, 0.2113], ["H", "2i", 0.3598, 0.5567, 0.8705], ["N", "2i", 0.0949, 0.2085, 0.5484], ["N", "2i", 0.1582, 0.7084, 0.716], ["N", "2i", 0.2729, 0.2708, 0.4967], ["N", "2i", 0.2917, 0.0438, 0.3952], ["N", "2i", 0.3359, 0.5847, 0.5973]], "relaxed_in": "r²SCAN+rVV10", "starting_structure": "a measured one from the Crystallography Open Database"}, "ground_state": {"method": "r²SCAN+rVV10", "program": "dft", "energy_above_hull_meV_per_atom": 163, "magnetic_order": "none"}, "notes_on_the_results": {"notes": ["Without the coupling, neither edge is a threefold level that lies clear of the other bands, so no split-off energy is given."]}, "run_times": {"this_property": ["r²SCAN single point, 2 runs (72 atoms): 15 s (80 k-points) and 16 s (20 k-points) on 16 vCPUs.", "r²SCAN single point with band energies, 2 runs (72 atoms, 20 k-points): 11 s (bands at 7 k-points) and 17 s (bands at 81 k-points) on 16 vCPUs (AMD EPYC).", "r²SCAN+SOC single point with band energies (72 atoms, 20 k-points, with a search for the band edges over many further k-points): 22 s on 16 vCPUs (AMD EPYC).", "Together these used 22 vCPU-minutes."]}}